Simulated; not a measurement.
{"formula": "CeHf3O8", "space_group": "P1", "property": "point defect", "of": {"defect": "Ce on Hf's site", "site": ["Hf", "1a", 0.4838, 0.0194, 0.513]}, "method": {"name": "r²SCAN supercell at one k-point, searched from several starting structures in PBEsol, corrected for its size, and set against HSE06's band edges", "program": "VASP 6.6.1, with our DFT code for the band edges and the permittivity, and pydefect 0.10.1 for the correction", "known_error": "This sort of defect wasn't checked systematically, but donors' levels deeper than 0.1 eV were 0.4 eV from measured ones on average, and anion vacancies' 0.6 eV; formation energies were 0.5 eV off for Schottky and Frenkel pairs, nearly all in halides, and a like calculation of neutral oxygen vacancies was 0.8 eV off."}, "notes": ["The band edges are HSE06's, by our DFT code, 3.7 eV apart. Aligned by the mean electrostatic potential, HSE06's valence-band top lies 0.66 eV below r²SCAN's, and its conduction-band bottom 0.85 eV above r²SCAN's, whose gap is 2.15 eV with the supercell's settings. These values leave out spin–orbit coupling, which narrows the ground state's gap by 0.12 eV. Unless it is said below, a deep level stays put while those edges move, so its depth changes by that edge's shift.", "An electron that might trap itself beside it wasn't sought. This Ce has no valence electron left to give once the defect's charge is 0, so at +2 the further holes are on the host's atoms, some of which may have formed a new bond. Only the nearest neighbours are listed, so longer bonds may be left out.", "The remaining notes are on the crystal's structure and ground state.", "The gap in r²SCAN is typically 20 to 30% too narrow, by our tests.", "With spin–orbit coupling a gap in r²SCAN is usually too narrow, so it needn't be nearer the real one than the gap without."], "caution": "Some of these results are doubtful; see the notes after them.", "structure": {"cell": {"a": 5.154, "b": 5.175, "c": 5.311, "alpha": 91.42, "beta": 90.39, "gamma": 91.58}, "sites": [["Ce", "1a", 0, 0, 0], ["Hf", "1a", 0.0246, 0.5139, 0.4563], ["Hf", "1a", 0.4815, 0.5132, 0.9538], ["Hf", "1a", 0.4838, 0.0194, 0.513], ["O", "1a", 0.2192, 0.2694, 0.705], ["O", "1a", 0.244, 0.7559, 0.74], ["O", "1a", 0.2951, 0.7592, 0.2535], ["O", "1a", 0.2996, 0.2706, 0.2233], ["O", "1a", 0.6626, 0.1782, 0.8456], ["O", "1a", 0.7218, 0.6904, 0.6495], ["O", "1a", 0.8116, 0.6293, 0.1434], ["O", "1a", 0.8166, 0.1615, 0.365]], "relaxed_in": "r²SCAN", "starting_structure": "an ordered model of a disordered alloy, made by putting other elements into a structure from the Materials Project or the Crystallography Open Database and relaxing it with the learned potential PET-OMat"}, "values": {"stable_charges": null, "transition_levels": null}, "ground_state": {"method": "r²SCAN", "program": "our DFT code", "energy_above_hull_meV_per_atom": 56, "magnetic_order": "none"}, "notes_on_the_results": {"notes": ["Charges from +2 to −2 were calculated, in a supercell of 96 atoms whose images lie 10.6 Å apart. There, at one mean-value k-point, away from Γ, VASP relaxed 17 defect structures with PBEsol, and then, with r²SCAN, the best at each charge that the defect held. A relaxation stops, often at its first step in the second functional, once it is predicted to gain under 4 meV more in the first or 8 meV in the second, and that gain is counted. One that runs out of steps may have up to 50 meV left. The size correction (after Kumagai and Oba) uses a static permittivity of 25 to 32 by axis. Of three sites it is on the one that is lowest at a charge of 0, by 0.00 and 0.28 eV in PBEsol. Its other charges were started only there, and on another site its levels may differ.", "The defect's levels aren't settled, since at a charge of −1 and −2 a run didn't finish or didn't settle.", "The study goes on without counting those runs of the defect, so none of the numbers below is settled. That leaves no calculated state at a charge of −2, though one there may be stable. It may lie far lower, so any formation energy below may be far too high, and any charge beyond those that were calculated is a guess. As the Fermi level rises through the gap, the defect's charge goes from +2 to +1, then 0, then −1. (+2/+1) isn't settled: it comes out 0.22 eV above the valence-band top and 3.44 eV below the conduction-band bottom, but would move towards the trapped hole's level by as much as that one is too deep. The crossing (+2/0) doesn't depend on that, and lies 0.39 eV above the valence-band top. (+1/0) lies 0.55 eV above the valence-band top and 3.11 eV below the conduction-band bottom: its hole traps itself on a single O (one with 1 Ce and 3 Hf neighbours). That comes from the closed shell's own orbital, counted from the band edge, which avoids the self-interaction that spreads such a carrier. This level moves with that edge, so HSE06's shift is no part of its depth. This study doesn't try the perfect crystal, which may trap a hole as deeply by itself. (0/−1) lies 2.81 eV above the valence-band top and 0.85 eV below the conduction-band bottom. But one of the defect's orbitals is on the border between those that move with their band edge and those that don't, which leaves its acceptor level (between 2.81 and 3.66 eV above the valence-band top) unsettled.", "At a charge of 0, it has 7 O at 2.11 to 2.42 Å, where Hf had 7 O at 2.02 to 2.26 Å. At a charge of −1, with one unpaired electron and 68% of the atoms' spin on five Ce, it has 7 O at 2.12 to 2.42 Å, where Hf had 7 O at 2.02 to 2.26 Å. At a charge of +2, it has 7 O at 2.12 to 2.41 Å, where Hf had 7 O at 2.02 to 2.26 Å, and lies 0.3 Å off the site, and one O atom has moved 0.9 Å off its site. At a charge of +1 the defect has the trapped hole. 56% of its orbital is on one O, with 23% in all on two more O nearby. The first O's 3 bonds to Hf, of 2.08 to 2.24 Å, lengthen by between 0.05 and 0.13 Å, and its bond to Ce, of 2.81 Å, lengthens by 0.20 Å.", "Formation energy, not settled: 0.49 eV with the Fermi level in mid-gap (−0.29 eV at the valence-band top and −0.37 eV at the conduction-band bottom), under the conditions of growth that favour the defect most, with chemical potentials, counted from the elements at 0 K, of −4.59 eV for Ce and −4.84 eV for Hf, in equilibrium with solid CeO₂ from the Materials Project. Where the energy is below zero, the defect would form until it had moved the Fermi level. These energies put the crystal 56 meV per atom above its competing phases of other formulas, so it is taken as level with them, which narrows the chemical potentials' range or fixes them.", "At a charge of −1 the defect can capture a hole from the valence-band top, which frees 2.81 eV. Its luminescence isn't settled, since its level (0/−1) turns on whether one of its orbitals moves with a band edge, which is in doubt, so these numbers are only for information. The atoms then move, by 0.5 amu^½ Å in mass-weighted distance, and give 0.19 eV to phonons, so the emission peaks at 2.61 eV. Of that relaxation, 0.16 eV is the correction for the cell's size, mostly for the ions' polarisation beyond it. The motion and its forces are only those within the cell. They relax too little within the cell for the phonons' energy to be told from noise, but by a classical estimate the band is 0.24 eV wide at half its height at 300 K. As it came, that energy is 65 meV, for a Huang–Rhys factor of 3.0, which is only for information. The two states' parabolas cross 8.8 eV up, which is the classical barrier to capture without light. Any error in HSE06's gap passes into these energies.", "At a charge of −1 and −2 at least one starting structure didn't settle, or rearranged the whole cell, and is left out. Where Ce has a partly filled d or f shell, its levels are less sure, since r²SCAN misplaces such a shell. Much of the conduction-band bottom lies on Ce, whose 4f levels r²SCAN misplaces, so the defect's levels are less sure than usual."]}, "run_times": {"this_property": ["Our DFT code, r²SCAN single point (12 atoms, 72 k-points): 21 s on 4 vCPUs (AMD EPYC).", "Our DFT code, HSE06 single point with band energies (12 atoms, 72 k-points, bands at 3 k-points): 1.7 min on 16 vCPUs (AMD EPYC).", "Our DFT code, r²SCAN single point with band energies (12 atoms, 128 k-points, bands at 4 k-points): 43 s on 4 vCPUs (AMD EPYC).", "Our DFT code, r²SCAN DFPT Γ-point phonons, permittivity and Born charges with their ground state (12 atoms, 108 k-points, 144-point k-mesh for the field's response in a reduced basis): 17 min on 16 vCPUs (AMD EPYC).", "pydefect, finite-size charge corrections, 22 runs: 2 to 6 s each on 4 vCPUs, summing to 64 s.", "Its runs, timed or not, include those on the perfect crystal, and any on an element, but not those behind its hull of competing phases."]}}